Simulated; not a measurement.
{"formula": "CuAsTe2", "space_group": "Pnma", "property": "spin–orbit splittings at the band edges", "method": {"name": "r²SCAN with spin–orbit coupling", "program": "dft", "known_error": "In our tests on 11 semiconductors with no atom heavier than tellurium, r²SCAN's split-off energies were typically 5% under the measured ones (in Carrier and Wei, arXiv:cond-mat/0403409), while its gaps are usually too narrow, and its spin splittings have had only one test against measurement (Sakano et al., arXiv:1205.3005)."}, "notes": ["The bands, and so the gap, were made self-consistent with spin–orbit coupling, with no atom moved.", "The crystal has an inversion, which with time reversal keeps every level twofold, so no band's spins are split.", "Coordinates of k are in the reciprocal axes of the conventional cell.", "The remaining notes are on the crystal's structure and ground state.", "r²SCAN+rVV10 puts Cu's and Ag's filled d levels too high, so such a compound's gap is typically 0.6 to 1.1 eV too narrow, and can close."], "caution": "The crystal's structure or ground state is in some doubt; see the notes after the results.", "structure": {"cell": {"a": 6.639, "b": 4.127, "c": 15.531}, "sites": [["As", "4c", 0.2468, 0.25, 0.0653], ["Cu", "4c", 0.2441, 0.25, 0.8283], ["Te", "4c", 0.1384, 0.25, 0.4083], ["Te", "4c", 0.3631, 0.25, 0.6727]], "relaxed_in": "r²SCAN+rVV10", "starting_structure": "a guess, made by putting other elements into a structure that a learned potential had relaxed, and scaling its cell"}, "values": {"r²SCAN_gap_without_the_coupling_eV": 0.29, "r²SCAN_gap_with_the_coupling_eV": 0.22, "valence_top_at": "near k = (0, 0.07, 0.5)", "conduction_bottom_at": "near k = (0.42, 0, 0)", "valence_spin_splitting_meV": 0, "valence_spin_splitting_coefficient_α_eV_Å": 0, "conduction_spin_splitting_meV": 0, "conduction_spin_splitting_coefficient_α_eV_Å": 0}, "ground_state": {"method": "r²SCAN+rVV10", "program": "dft", "energy_above_hull_meV_per_atom": 39, "magnetic_order": "none"}, "notes_on_the_results": {"notes": ["Without the coupling, neither edge is a threefold level that lies clear of the other bands, so no split-off energy is given.", "The remaining notes are on the crystal's structure and ground state.", "The ground state's band edges weren't searched for again with spin–orbit coupling, so its gap with that may be too wide."]}, "run_times": {"this_property": ["r²SCAN single point, 2 runs (16 atoms): 14 s (24 k-points) and 28 s (100 k-points) on 4 vCPUs (AMD EPYC).", "r²SCAN single point with band energies, 2 runs (16 atoms, 48 k-points): 14 s (bands at 35 k-points) and 23 s (bands at 92 k-points) on 16 vCPUs (AMD EPYC).", "r²SCAN single point with band energies, 2 runs (16 atoms, 48 k-points): 23 s (bands at 6 k-points) and 26 s (bands at 12 k-points) on 4 vCPUs (AMD EPYC).", "r²SCAN+SOC single point with band energies (16 atoms, 32 k-points, with a search for the band edges over many further k-points): 38 s on 16 vCPUs (AMD EPYC).", "Together these used 26 vCPU-minutes."]}}